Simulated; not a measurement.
{"formula": "Ba2SnSbP", "space_group": "P2_1/m", "property": "band gap", "method": {"name": "HSE06, without phonons or spin–orbit coupling, but for the values that name the coupling", "program": "dft", "known_error": "In our tests on 27 semiconductors to which it gave under 1 eV, HSE06 missed the measured gap by 0.2 eV on average."}, "notes": ["HSE06's band edges were sought on its k-mesh, at points where the ground state's bands lie at or near their edges, and where its own levels pointed to a narrower gap. So a place that symmetry doesn't fix is usually taken from those bands, and is only rough.", "The change that spin–orbit coupling makes to the gap is from HSE06 made self-consistent with it.", "Coordinates of k are in the reciprocal axes of the conventional cell."], "structure": {"cell": {"a": 7.829, "b": 4.581, "c": 10.985, "beta": 108.64}, "sites": [["Ba", "2e", 0.2207, 0.25, 0.388], ["Ba", "2e", 0.2229, 0.25, 0.9827], ["Sn", "2e", 0.4982, 0.25, 0.7966], ["Sb", "2e", 0.6952, 0.25, 0.3485], ["P", "2e", 0.8293, 0.25, 0.8177]], "relaxed_in": "r²SCAN+rVV10", "starting_structure": "a calculated one from the Alexandria database"}, "values": {"band_gap_eV": 0.24, "gap_type": "indirect", "valence_top_at": "near k = (0, 0.07, 0.05)", "conduction_bottom_at": "zone-boundary point k = (0.5, 0, −0.5)", "least_direct_gap_eV": 0.78, "least_direct_gap_at": "near k = (0.28, 0, −0.25)", "band_gap_with_spin_orbit_eV": 0.22, "least_direct_gap_with_spin_orbit_eV": 0.75}, "ground_state": {"method": "r²SCAN+rVV10", "program": "dft", "energy_above_hull_meV_per_atom": 45, "band_gap_eV": 0.08, "band_gap_with_spin_orbit_eV": 0.07, "magnetic_order": "none"}, "run_times": {"this_property": ["HSE06 single point with band energies, 3 runs (10 atoms, 50 k-points): from 20 s (bands at 6 k-points) to 24 s (bands at 10 k-points) on 32 vCPUs (AMD EPYC), summing to 67 s.", "HSE06 single point with band energies (10 atoms, 12 k-points, bands at 3 k-points): 15 s on 16 vCPUs (AMD EPYC).", "HSE06+SOC single point with band energies (10 atoms, 12 k-points, bands at 3 k-points): 2.0 min on 16 vCPUs (AMD EPYC).", "Together these used 71 vCPU-minutes."]}}